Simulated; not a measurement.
{"formula": "BiClF2", "space_group": "Cmcm", "property": "relaxed structure and formation energy", "method": {"name": "r²SCAN+rVV10", "program": "dft", "known_error": "On layered crystals in our tests, it missed measured formation enthalpies by 0.08 eV per atom and volumes by 1.9% on average; but in 131 F-rich crystals, r²SCAN+rVV10, mostly without a U, made every volume smaller than the measured one, by 6% on average. Its competing phases and elements may have used any of our builds. Put on one zero, their energies agreed within 0.13 meV per atom in nine of ten, but about one magnetic run in fifty ended in another state."}, "notes": ["The values with spin–orbit coupling rest on a further run, with no atom moved. All the others leave it out. In our tests on four compounds of Pb, formation energies lay 0.12 eV per atom below measured enthalpies on average without the coupling, and 0.03 below with it.", "The hull is built from a list of measured and predicted phases of these elements, in the same method. Most of those were relaxed by a learned potential and then loosely by DFT, which in a few left the potential's cell as it was.", "Without spin–orbit coupling, which lowers free atoms of Tl, Pb, Bi and Po, the cohesive energy is too high.", "The formation energy is relative to rhombohedral Bi, Cl₂ molecules and F₂ molecules.", "Our list of phases has no other structure of this formula, so none was compared.", "Without spin–orbit coupling, the gap in r²SCAN+rVV10 of a compound of Pb, Bi or Po can be far wider than the real one, as it is in PbTe and Bi₂Te₃.", "With spin–orbit coupling a gap in r²SCAN+rVV10 is usually too narrow, so it needn't be nearer the real one than the gap without."], "structure": {"cell": {"a": 3.867, "b": 9.882, "c": 7.103}, "sites": [["Bi", "4c", 0, 0.2577, 0.25], ["Cl", "4c", 0, 0.5469, 0.25], ["F", "8f", 0, 0.1762, 0.5661]], "relaxed_in": "r²SCAN+rVV10", "before_relaxation": {"source": "a calculated one, made by putting other elements into a structure from the Materials Project or the Crystallography Open Database and relaxing it with the learned potential PET-OMat", "space_group": "Cmcm", "cell": {"a": 3.776, "b": 11.562, "c": 7.239}, "sites": [["Bi", "4c", 0, 0.239, 0.25], ["Cl", "4c", 0, 0.5684, 0.25], ["F", "8f", 0, 0.1816, 0.5676]]}}, "values": {"formation_energy_eV_per_atom": -2.177, "energy_above_hull_meV_per_atom": 14, "cohesive_energy_eV_per_atom": 3.58, "band_gap_eV": 3.93, "gap_is_direct": false, "least_direct_gap_eV": 4.07, "density_g_per_cm3": 6.91, "volume_Å3_per_atom": 16.96, "magnetic_order": "none", "formation_energy_with_spin_orbit_eV_per_atom": -2.034, "band_gap_with_spin_orbit_eV": 3.18, "least_direct_gap_with_spin_orbit_eV": 3.28, "dimensions_of_bonding": 3, "is_polar": false, "nearest_neighbours_Å": {"Bi–F": 2.38, "Bi–Cl": 2.84}, "neighbours": {"Bi": "6 F (2 at 2.38 and 4 at 2.42 Å) and 3 Cl (2 at 2.84 and 1 at 2.86 Å)", "Cl": "3 Bi (2 at 2.84 and 1 at 2.86 Å)", "F": "3 Bi (1 at 2.38 and 2 at 2.42 Å)"}, "shortest_distances_of_other_pairs_Å": {"Bi–Bi": 3.87}, "lowest_mixture_of_other_formulas": [{"formula": "BiF3", "space_group": "Pnma", "share_of_atoms": 0.667, "formation_energy_eV_per_atom": -2.671, "structure_is_from": "the Materials Project"}, {"formula": "BiCl3", "space_group": "Cmc2_1", "share_of_atoms": 0.333, "formation_energy_eV_per_atom": -1.23, "structure_is_from": "our own calculations"}], "energy_above_that_mixture_meV_per_atom": 14}, "notes_on_the_results": {"notes": ["DFT reaches this structure both by itself and after a learned potential has taken the relaxation's first steps. No distortion of lower symmetry was looked for, except any that an order of spins or orbitals brings, so the crystal may be unstable against one.", "Through its 3 Cl and 6 F, Bi shares faces with 2 Bi, edges with 4 Bi, and corners with 4 Bi.", "The crystal's strongest bonds, judged by their lengths, formed layers before its relaxation, and now form a three-dimensional network. A bond that joins them, Bi–Cl, has shortened from 3.81 to 2.86 Å.", "No moments survive from a start with parallel spins.", "The band gap is indirect, from a point near k = (0.26, 1, 0.25) to the zone-boundary point k = (0, 1, 0). The least direct gap lies at a point near k = (0, 1, 0.08). Here k is in the reciprocal axes of the conventional cell."]}, "run_times": {"relaxation_and_ground_state": ["r²SCAN+rVV10 single point, 4 runs (8 atoms): from 5 s (48 k-points) to 7 s (288 k-points) on 4 vCPUs (Intel Xeon), summing to 26 s.", "r²SCAN+rVV10 relaxation, 3 runs (8 atoms): from 8 s (48 k-points, 2 steps) to 35 s (48 k-points, 8 steps) on 4 vCPUs, summing to 67 s.", "r²SCAN+rVV10 single point with band energies (8 atoms, 72 k-points, bands at 100 k-points): 7 s on 16 vCPUs (Intel Xeon).", "r²SCAN+rVV10 single point with band energies (8 atoms, 72 k-points, bands at 14 k-points): 4 s on 4 vCPUs (Intel Xeon 6975P-C).", "r²SCAN+rVV10+SOC single point with band energies (8 atoms, 48 k-points, bands at 13 k-points): 4 s on one H100 GPU.", "r²SCAN+rVV10+SOC single point with band energies (8 atoms, 48 k-points, with a search for the band edges over many further k-points): 5 s on 16 vCPUs (AMD EPYC).", "Together these used 9.7 vCPU-minutes and 4 s of an H100."]}}